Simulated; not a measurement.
{"formula": "CsTl3In2I6", "space_group": "C2/m", "property": "orbital make-up of the electronic states", "method": {"name": "r²SCAN+rVV10, with Löwdin's projections of the states", "program": "our DFT code", "known_error": "In our tests on 61 crystals, our DFT code and VASP agreed within 0.05 eV on a centre and 1 point on a share nine times in ten, but another choice of orbitals often changes a share by 10 to 60% of itself, and typically moves a centre by 0.1 eV, or by 0.3 for an early metal's d and 0.7 for a metal's p."}, "notes": ["Our DFT code projects the states on free atoms' orbitals, made orthogonal by Löwdin's method, and our own script averages over energy, so counts and shares are approximate.", "A shell's centre is the mean energy of the middle 80% of its filled states, over all its element's atoms, and its marks are the means around their 10% and 90% points. Its count includes its share of the bonds, so a formally empty shell has one too.", "Energies are from the valence-band top, and states are counted down to −17 eV. A shell may have gaps between its marks, so its centre is a mean and needn't be a level. Weight in a distant band can pull a mark far out, and the centre too.", "The shares of the highest filled and the lowest empty state are means over any states that are degenerate with them. Those within 0.3 eV can differ, since a flatter band nearby can outweigh that state.", "The rest of the states lies in shells that aren't named, such as most elements' outer s, or in no orbital, as between the atoms. Most metals' empty p shells aren't projected on, so their neighbours' counts and shares take in part of that weight.", "The empty d shell of Cs isn't projected on, so the other atoms' shares take in part of that weight.", "These states are calculated without spin–orbit coupling, which would split Cs 5p, I 5p, In 5p and Tl 6p.", "The remaining notes are on the crystal's structure and ground state.", "Without spin–orbit coupling, the gap in r²SCAN+rVV10 of a halide of Tl or Pb is typically about 10% too narrow.", "With spin–orbit coupling a gap in r²SCAN+rVV10 is usually too narrow, so it needn't be nearer the real one than the gap without."], "structure": {"cell": {"a": 21.647, "b": 4.973, "c": 10.015, "beta": 102.5}, "sites": [["Cs", "2a", 0, 0, 0], ["Tl", "2c", 0, 0, 0.5], ["Tl", "4i", 0.337, 0, 0.1664], ["In", "4i", 0.3295, 0, 0.6592], ["I", "4i", 0.167, 0, 0.5872], ["I", "4i", 0.176, 0, 0.095], ["I", "4i", 0.4943, 0, 0.7288]], "relaxed_in": "r²SCAN+rVV10", "starting_structure": "a calculated one from the Alexandria database"}, "values": {"filled_shells": {"Cs 5p": {"electrons_per_atom": 6.0, "centre_eV": -8.13, "lower_mark_eV": -8.2, "upper_mark_eV": -8.0}, "Tl 6s": {"electrons_per_atom": 2.0, "centre_eV": -4.52, "lower_mark_eV": -5.3, "upper_mark_eV": -1.0}, "Tl 6p": {"electrons_per_atom": 0.9, "centre_eV": null, "lower_mark_eV": null, "upper_mark_eV": -1.3}, "In 5s": {"electrons_per_atom": 2.0, "centre_eV": -2.86, "lower_mark_eV": -4.3, "upper_mark_eV": -0.3}, "In 5p": {"electrons_per_atom": 0.9, "centre_eV": null, "lower_mark_eV": null, "upper_mark_eV": -1.5}, "I 5p": {"electrons_per_atom": 5.3, "centre_eV": -1.97, "lower_mark_eV": -3.6, "upper_mark_eV": -0.9}}, "shares_within_0.3_eV_of_the_valence_band_top_percent": {"I 5p": 57, "In 5s": 30, "Tl 6s": 7, "Tl 6p": 3, "In 5p": 1, "the rest": 2}, "shares_within_0.3_eV_of_the_conduction_band_bottom_percent": {"Tl 6p": 42, "In 5p": 39, "I 5p": 3, "the rest": 15}, "shares_of_the_highest_filled_state_percent": {"I 5p": 58, "In 5s": 30, "Tl 6s": 10, "the rest": 1}, "shares_of_the_lowest_empty_state_percent": {"In 5p": 44, "Tl 6p": 39, "I 5p": 1, "the rest": 16}}, "ground_state": {"method": "r²SCAN+rVV10", "program": "our DFT code", "energy_above_hull_meV_per_atom": 52, "magnetic_order": "none"}, "notes_on_the_results": {"notes": ["Part of Tl 6p lies far down, among the s bands, which pull its lower mark down to −12.3 eV, and can pull its centre too, which comes out at −3.67 eV, so neither is given as a value.", "Part of In 5p lies far down, among the s bands, which pull its lower mark down to −12.3 eV, and can pull its centre too, which comes out at −3.46 eV, so neither is given as a value.", "The highest energy at which Cs 5p holds most of the states is −8.05 eV, and the next band begins 2.65 eV above that."]}, "run_times": {"this_property": ["Our DFT code, r²SCAN+rVV10 single point with density of states (12 atoms, 75 k-points, 864-point k-mesh for the density of states): 2.3 min on 16 vCPUs (Intel Xeon)."]}}